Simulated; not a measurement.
{"formula": "La2Mn12P7", "space_group": "P-6", "property": "electric field gradients and quadrupole couplings", "method": {"name": "r²SCAN", "program": "dft", "known_error": "In our tests on 74 crystals, none a known magnet or with a U, 83 quadrupole couplings lay typically 10% from the measured ones, but small ones can be far off, and in four salts with nearly degenerate d orbitals Fe's Mössbauer splittings were mostly 1.6 to 3 times too large."}, "notes": ["The gradients are for atoms at rest. Vzz is the tensor's principal value of largest size. A coupling is the size of eQVzz/h, for the isotope's tabulated quadrupole moment Q (Stone, IAEA, INDC(NDS)-0833, 2021). A site's number counts its element's sites in the structure's order.", "The remaining notes are on the crystal's structure and ground state.", "A non-collinear magnetic order, of which none was calculated, may be lower.", "r²SCAN can give a metal moments that are too large, or that the real one lacks, and can choose the wrong order.", "r²SCAN's large moments on Mn made several metals' volumes over 5% too large in our tests."], "caution": "The crystal's structure or ground state is in some doubt; see the notes after the results.", "structure": {"cell": {"a": 9.817, "c": 3.789}, "sites": [["La", "1a", 0, 0, 0], ["La", "1d", "1/3", "2/3", 0.5], ["Mn", "3j", 0.097, 0.3826, 0], ["Mn", "3j", 0.3947, 0.2155, 0], ["Mn", "3k", 0.0478, 0.7624, 0.5], ["Mn", "3k", 0.5416, 0.1087, 0.5], ["P", "1e", "2/3", "1/3", 0], ["P", "3j", 0.0763, 0.6224, 0], ["P", "3k", 0.2571, 0.0447, 0.5]], "relaxed_in": "r²SCAN", "starting_structure": "a guess, made by putting other elements into another crystal's structure, and relaxing or resizing it with learned potentials"}, "values": {"sites": {"La1": {"Vzz_1e21_V_per_m2": -2.4, "asymmetry": 0.72, "isotope": "139La", "quadrupole_coupling_size_MHz": 11.9, "highest_NQR_line_MHz": 2.42}, "La2": {"Vzz_1e21_V_per_m2": -1.21, "asymmetry": 0.68, "isotope": "139La", "quadrupole_coupling_size_MHz": 6.01, "highest_NQR_line_MHz": 1.22}, "Mn1": {"Vzz_1e21_V_per_m2": -1.39, "asymmetry": 0.63, "Vzz_axis": "at right angles to c", "isotope": "55Mn", "quadrupole_coupling_size_MHz": 11.1, "highest_NQR_line_MHz": 3.13}, "Mn2": {"Vzz_1e21_V_per_m2": -2.08, "asymmetry": 0.08, "Vzz_axis": "at right angles to c", "isotope": "55Mn", "quadrupole_coupling_size_MHz": 16.6, "highest_NQR_line_MHz": 4.97}, "Mn3": {"Vzz_1e21_V_per_m2": 3.56, "asymmetry": 0.42, "Vzz_axis": "at right angles to c", "isotope": "55Mn", "quadrupole_coupling_size_MHz": 28.4, "highest_NQR_line_MHz": 8.26}, "Mn4": {"Vzz_1e21_V_per_m2": -1.44, "asymmetry": 0.56, "isotope": "55Mn", "quadrupole_coupling_size_MHz": 11.5, "highest_NQR_line_MHz": 3.28}, "P1": {"Vzz_1e21_V_per_m2": 3.47, "asymmetry": 0.07}, "P2": {"Vzz_1e21_V_per_m2": 2.16, "asymmetry": 0.0}, "P3": {"Vzz_1e21_V_per_m2": 1.96, "asymmetry": 0.66}}}, "ground_state": {"method": "r²SCAN", "program": "dft", "energy_above_hull_meV_per_atom": 24, "magnetic_order": "antiferromagnetic"}, "notes_on_the_results": {"notes": ["By Löwdin's projections, Mn2's d orbitals hold 5.83 electrons, and dxy + dx²−y² − (dxz + dyz)/2 − dz² is −0.06, with z along the axis of Vzz; Mn3's d orbitals hold 5.83 electrons, and dxy + dx²−y² − (dxz + dyz)/2 − dz² is +0.20, with z along the axis of Vzz; Mn4's d orbitals hold 5.59 electrons, and dxy + dx²−y² − (dxz + dyz)/2 − dz² is +0.03, with z along the axis of Vzz. These counts move charge from anions to cations, so they compare only between sites with like neighbours, and to about 0.03 electron. A positive imbalance makes Vzz more positive, but uneven p orbitals, which aren't counted, often outweigh it.", "At La1, La2, P1, P2 and P3, a coarser mesh of k-points may change the gradient by up to a quarter, or by 0.04 × 10²¹ V/m² where it is small.", "The gradients are those of the magnetic state, whose order, uneven filling of the orbitals or slight distortion can give a site a gradient or an asymmetry that the structure's symmetry forbids. Where it makes a site's atoms differ, the largest is given. Vzz runs from −1.39 to +0.72 at Mn1, from −2.08 to −0.97 at Mn2, from +2.42 to +3.56 at Mn3, from ±1.08 to 1.44 at Mn4, from +1.30 to +2.16 at P2 and from +1.67 to +1.96 at P3. An NQR line leaves out the hyperfine field of that order, which would split it.", "The remaining notes are on the crystal's structure and ground state.", "In its magnetic order, a distortion strains the crystal by up to 0.3% and shifts atoms by up to 0.03 Å, which is averaged out in the structure that is given."]}, "run_times": {"this_property": ["r²SCAN single point with electric field gradients, 2 runs (42 atoms, spin-polarised): 17 min (96 k-points) and 36 min (160 k-points) on 16 vCPUs (Intel Xeon).", "r²SCAN single point (42 atoms, 252 k-points, spin-polarised): 28 min on 16 vCPUs (AMD EPYC).", "Together these used 22 vCPU-hours."]}}